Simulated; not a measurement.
{"material": "amorphous SiO₂/largely crystalline HfO₂ with an oxide layer of 50% Sr and 50% Ti", "family": "dipole layers between amorphous silica and largely crystalline hafnia", "design": {"dopant": "Sr", "codopant": "Ti", "share": 50}, "added_cations_1e14_per_cm2": {"Sr": 3.63, "Ti": 3.63}, "method": "Learned potentials made this structure. NEP89 quenched the two films, and PET-MAD relaxed them, and then, with every mass set to 25 u, melted the middle of the stack at 5000 K, held it at 3200 K for 4.5 ps, cooled it to 1400 K in 9 ps and then to 100 K, and relaxed it. r²SCAN at 500 eV (PAW, Γ point, dipole correction) then relaxed it for up to 12 steps, towards 0.12 eV/Å. Atoms tagged 0 stayed where the potentials put them, and those tagged 2 moved as one body. The undoped stacks' and crystalline oxides' values were calculated beforehand in the DFT code, with the same PAW files. A threshold shift is the vacuum step of a blank, which is the same stack with a layer of HfO₂, less this stack's.", "check_against_measurements": "This method missed its check: for six elements, differences between mean shifts were 0.32 V off, where 0.25 was allowed and predicting no change gives 0.44. That supports a large change's direction, and not its size. The other quantities are unchecked. Measured with Sr alone, in other stacks: the most negative of five caps of unknown dose (Kirsch et al., Applied Physics Letters, 2008), whose shifts were 0.25 to 0.6 V in size (Sivasubramani et al., VLSI Symposium 2007). Measured with Ti alone, in other stacks: about +0.25 V for 1 nm of its oxide (Maeng et al., Applied Physics Letters 96, 082905, 2010).", "limits": "There is no silicon channel, gate metal or fixed charge, and the layer was put at the interface by hand. The potentials have no explicit long-range electrostatics. PET-MAD's energies favour large dipoles more than r²SCAN's do, so it probably exaggerates differences between layers. The slab's free faces can set its gap. The melt's height is fixed by an assumed volume for each oxide, which the added thickness mostly repeats.", "note": "This is one small glass. Its step scatters from glass to glass by 0.6 to 1.2 V, depending on the layer, so only the mean of many is a prediction. A state's shares are as the DFT code divides it among the atoms, and another division would give other shares.", "zero_of_the_shifts": "The blank only adds HfO₂ to HfO₂, which should shift nothing, yet its vacuum step lies 0.26 ± 0.05 V from that of the stack with no layer, for an unknown cause. So the zero of these shifts is unsure by about that much, and those from the blank were mostly more negative than the measured ones.", "threshold_shift_of_all_cells_V": {"mean": -0.597, "standard_error": 0.075, "cells": 128, "mean_from_the_stack_with_no_layer": -0.332}, "r2SCAN": {"vacuum_step_hafnia_less_silica_eV": -0.412, "slab_gap_eV": 3.267, "highest_filled_state_shares": {"O": 0.94, "Si": 0.04, "Hf": 0.0, "Ti": 0.0, "Sr": 0.01}, "lowest_empty_state_shares": {"O": 0.21, "Si": 0.01, "Hf": 0.04, "Ti": 0.74, "Sr": 0.0}, "threshold_shift_V": -1.173, "largest_force_left_eV_per_angstrom": 0.081, "dopants": {"Sr": {"effective_coordination_number": 5.6, "oxygen_bond_angstrom": 2.546, "share_of_its_oxygens_on_Si": 0.7, "share_of_its_oxygens_on_Hf": 0.35}, "Ti": {"effective_coordination_number": 4.31, "oxygen_bond_angstrom": 1.857, "share_of_its_oxygens_on_Si": 0.41, "share_of_its_oxygens_on_Hf": 0.59}}, "Si_O_Si_bridges": 42, "oxygens_on_one_Si": 12, "O_O_bonds": 0}, "structure_from_the_learned_potentials": {"cell_angstrom": [10.5, 10.5, 29.0], "elements": "O O Si O O O O Si O O O Si O O O Si O Si Si O O O O O O O Si O Si Si O O O Si O O Si O Si O Si O O O O Si O O Si O Si O O O O Si O O Si O O Si Si O O Si Si O Si Si O O O Hf O Hf O Hf Hf Hf Hf Hf O O O O O Hf O O O O O O O Hf O Hf O Hf O Hf O O Hf O Hf O Hf O O O Hf O O O O Hf O O O O O Hf O Hf Hf O O O Hf O Hf O O O O Hf O Hf O O O O O O O Ti O O Ti O Ti O O O O O Sr Ti O Sr Sr Sr", "tags": "01110110011110011111010011011001010100000110011000001100011110110000110111122212122222121112121122212221112212111122212212121121121111112222212111111111111111111111", "positions_angstrom": [[8.967, 6.445, 8.353], [3.652, 6.186, 12.285], [3.232, 2.824, 11.482], [5.021, 6.699, 9.978], [9.405, 0.626, 8.239], [2.026, 5.599, 14.332], [9.354, 4.883, 10.529], [9.169, 3.607, 6.484], [5.308, 5.463, 5.525], [7.031, 3.842, 16.278], [1.143, 8.069, 14.081], [9.513, 8.993, 10.706], [5.734, 7.851, 12.315], [7.286, 8.563, 8.116], [1.901, 3.538, 7.766], [3.55, 9.641, 14.564], [8.776, 10.432, 10.809], [2.084, 4.333, 9.149], [8.665, 1.102, 9.65], [3.06, 9.699, 10.131], [4.008, 9.13, 7.605], [3.656, 4.693, 9.229], [6.119, 5.39, 7.957], [0.86, 5.498, 9.026], [5.234, 0.24, 11.466], [10.46, 0.034, 13.957], [3.455, 10.267, 8.601], [10.252, 3.554, 12.621], [3.583, 10.34, 11.58], [6.698, 5.622, 6.406], [3.082, 10.198, 5.443], [9.557, 2.296, 10.243], [2.336, 0.606, 7.777], [10.407, 8.958, 13.551], [7.866, 4.524, 6.058], [3.328, 8.344, 15.588], [9.377, 0.523, 6.612], [7.292, 7.122, 6.05], [1.704, 3.716, 6.163], [3.676, 7.601, 5.31], [1.979, 0.696, 6.182], [2.83, 1.278, 11.771], [0.09, 8.783, 11.856], [3.804, 6.419, 7.49], [4.608, 0.813, 9.124], [6.957, 4.308, 12.827], [7.053, 1.46, 9.717], [8.884, 2.026, 6.159], [8.414, 7.812, 9.027], [9.402, 3.874, 8.069], [4.685, 5.792, 8.681], [0.396, 0.261, 6.034], [2.035, 3.415, 10.492], [6.137, 3.252, 13.805], [2.661, 4.949, 5.6], [9.754, 5.168, 8.974], [0.123, 4.007, 5.801], [3.237, 3.691, 12.85], [9.297, 3.428, 11.372], [7.759, 3.214, 11.879], [8.236, 7.876, 10.665], [7.172, 8.71, 6.482], [3.403, 5.172, 13.536], [4.771, 2.734, 10.839], [8.358, 9.813, 6.113], [4.127, 9.036, 5.989], [3.829, 6.07, 5.907], [2.122, 2.226, 5.606], [5.142, 6.581, 11.639], [5.521, 1.387, 10.292], [5.762, 9.239, 5.816], [9.854, 8.681, 9.149], [8.924, 1.849, 17.992], [7.302, 3.061, 18.279], [3.614, 1.506, 19.021], [3.764, 9.32, 22.156], [0.263, 5.438, 23.635], [2.011, 1.483, 23.259], [3.803, 8.023, 18.108], [7.26, 4.076, 22.166], [7.158, 8.235, 18.425], [2.013, 6.735, 23.264], [9.002, 5.486, 21.684], [7.264, 7.883, 23.69], [9.0, 0.235, 21.672], [0.262, 7.881, 23.686], [0.403, 2.314, 16.161], [0.262, 4.072, 22.161], [8.802, 7.076, 17.991], [9.018, 8.183, 13.781], [7.221, 1.63, 19.873], [5.515, 8.205, 21.875], [5.4, 4.062, 18.274], [2.011, 5.485, 21.68], [0.417, 6.811, 19.377], [0.012, 8.401, 18.03], [7.26, 2.63, 23.688], [7.262, 9.321, 22.156], [9.008, 2.959, 21.872], [9.052, 5.721, 19.534], [9.011, 8.205, 21.872], [0.261, 9.32, 22.157], [7.256, 0.188, 23.63], [0.262, 4.317, 19.977], [6.418, 10.456, 16.185], [0.212, 9.584, 20.017], [9.008, 1.485, 23.258], [5.51, 2.959, 21.874], [2.031, 0.103, 19.598], [5.513, 5.487, 21.682], [7.323, 4.322, 19.957], [7.11, 9.591, 20.02], [0.134, 3.032, 18.077], [2.614, 6.527, 17.366], [3.763, 0.186, 23.629], [2.014, 2.956, 21.869], [0.262, 2.629, 23.681], [8.999, 0.521, 19.561], [5.509, 0.236, 21.67], [3.762, 7.88, 23.686], [7.237, 6.799, 19.916], [2.012, 8.206, 21.872], [8.081, 5.096, 13.687], [5.514, 6.734, 23.268], [5.362, 9.494, 18.013], [5.509, 5.636, 19.591], [5.51, 1.481, 23.259], [8.828, 9.575, 18.238], [3.704, 4.286, 20.012], [0.254, 0.188, 23.628], [5.53, 0.433, 19.491], [6.127, 1.399, 17.654], [2.038, 5.545, 19.449], [9.078, 4.37, 17.983], [3.692, 6.828, 19.724], [0.526, 1.514, 19.34], [7.259, 5.439, 23.646], [9.011, 6.736, 23.268], [3.759, 2.628, 23.688], [3.762, 4.072, 22.163], [2.009, 0.233, 21.676], [0.285, 7.185, 16.35], [3.762, 5.438, 23.638], [5.581, 6.897, 17.969], [2.061, 9.078, 18.284], [4.108, 2.887, 16.361], [7.63, 0.703, 14.936], [5.432, 3.762, 15.431], [3.338, 9.476, 12.921], [7.171, 8.637, 16.368], [0.85, 0.613, 15.509], [5.094, 10.083, 14.75], [3.759, 3.149, 18.16], [4.58, 5.224, 14.677], [3.835, 9.637, 20.066], [0.367, 9.975, 16.695], [2.046, 3.926, 18.066], [2.603, 0.338, 15.104], [8.248, 6.664, 15.583], [1.894, 7.041, 15.577], [6.022, 5.214, 11.897], [10.436, 5.981, 12.75], [7.001, 9.608, 12.994], [8.806, 2.698, 14.636]]}, "structure_after_r2SCAN": {"cell_angstrom": [10.5, 10.5, 29.0], "elements": "O O Si O O O O Si O O O Si O O O Si O Si Si O O O O O O O Si O Si Si O O O Si O O Si O Si O Si O O O O Si O O Si O Si O O O O Si O O Si O O Si Si O O Si Si O Si Si O O O Hf O Hf O Hf Hf Hf Hf Hf O O O O O Hf O O O O O O O Hf O Hf O Hf O Hf O O Hf O Hf O Hf O O O Hf O O O O Hf O O O O O Hf O Hf Hf O O O Hf O Hf O O O O Hf O Hf O O O O O O O Ti O O Ti O Ti O O O O O Sr Ti O Sr Sr Sr", "tags": "01110110011110011111010011011001010100000110011000001100011110110000110111122212122222121112121122212221112212111122212212121121121111112222212111111111111111111111", "positions_angstrom": [[8.967, 6.445, 8.353], [3.588, 6.128, 12.148], [3.216, 2.784, 11.457], [4.984, 6.776, 9.921], [9.405, 0.626, 8.239], [1.939, 5.59, 14.187], [9.33, 4.884, 10.513], [9.169, 3.607, 6.484], [5.308, 5.463, 5.525], [6.965, 3.843, 15.981], [1.201, 8.138, 13.965], [9.575, 8.998, 10.637], [5.703, 7.746, 12.344], [7.286, 8.563, 8.116], [1.901, 3.538, 7.766], [3.506, 9.62, 14.455], [8.845, 10.43, 10.799], [2.088, 4.333, 9.147], [8.677, 1.092, 9.646], [3.039, 9.672, 10.091], [4.008, 9.13, 7.605], [3.662, 4.693, 9.234], [6.119, 5.39, 7.957], [0.86, 5.498, 9.026], [5.213, 0.19, 11.438], [10.458, 0.062, 13.664], [3.455, 10.267, 8.601], [10.21, 3.544, 12.585], [3.561, 10.304, 11.534], [6.698, 5.622, 6.406], [3.082, 10.198, 5.443], [9.572, 2.297, 10.203], [2.336, 0.606, 7.777], [10.456, 8.964, 13.382], [7.866, 4.524, 6.058], [3.32, 8.34, 15.498], [9.377, 0.523, 6.612], [7.292, 7.122, 6.05], [1.704, 3.716, 6.163], [3.676, 7.601, 5.31], [1.979, 0.696, 6.182], [2.813, 1.24, 11.732], [0.208, 8.727, 11.708], [3.804, 6.419, 7.49], [4.608, 0.813, 9.124], [6.87, 4.278, 12.644], [7.057, 1.402, 9.718], [8.884, 2.026, 6.159], [8.414, 7.812, 9.027], [9.402, 3.874, 8.069], [4.685, 5.792, 8.681], [0.396, 0.261, 6.034], [2.03, 3.39, 10.466], [6.002, 3.266, 13.606], [2.661, 4.949, 5.6], [9.754, 5.168, 8.974], [0.123, 4.007, 5.801], [3.186, 3.649, 12.822], [9.272, 3.416, 11.329], [7.716, 3.172, 11.756], [8.27, 7.898, 10.658], [7.172, 8.71, 6.482], [3.326, 5.16, 13.429], [4.762, 2.702, 10.836], [8.358, 9.813, 6.113], [4.127, 9.036, 5.989], [3.829, 6.07, 5.907], [2.122, 2.226, 5.606], [5.09, 6.55, 11.563], [5.523, 1.359, 10.299], [5.762, 9.239, 5.816], [9.85, 8.684, 9.074], [8.784, 1.92, 17.661], [7.159, 3.109, 17.958], [3.461, 1.524, 18.7], [3.6, 9.329, 21.79], [0.098, 5.448, 23.27], [1.847, 1.492, 22.893], [3.679, 8.132, 17.867], [7.095, 4.085, 21.8], [6.999, 8.256, 18.105], [1.848, 6.744, 22.898], [8.838, 5.495, 21.318], [7.1, 7.892, 23.324], [8.836, 0.244, 21.306], [0.098, 7.89, 23.32], [0.327, 2.352, 15.881], [0.097, 4.082, 21.795], [8.666, 7.143, 17.684], [9.085, 8.152, 13.598], [7.074, 1.664, 19.546], [5.351, 8.214, 21.509], [5.238, 4.134, 17.845], [1.847, 5.494, 21.314], [0.26, 6.846, 19.06], [-0.167, 8.462, 17.707], [7.095, 2.64, 23.322], [7.097, 9.331, 21.79], [8.844, 2.968, 21.506], [8.917, 5.76, 19.195], [8.847, 8.214, 21.506], [0.096, 9.33, 21.791], [7.092, 0.198, 23.264], [0.1, 4.335, 19.622], [6.402, 10.481, 15.919], [0.027, 9.614, 19.638], [8.843, 1.494, 22.892], [5.346, 2.968, 21.508], [1.872, 0.143, 19.238], [5.349, 5.496, 21.316], [7.151, 4.347, 19.607], [6.956, 9.618, 19.678], [-0.005, 3.096, 17.776], [2.482, 6.548, 17.187], [3.599, 0.195, 23.263], [1.849, 2.965, 21.503], [0.098, 2.638, 23.315], [8.847, 0.562, 19.208], [5.345, 0.245, 21.304], [3.598, 7.889, 23.32], [7.083, 6.818, 19.573], [1.848, 8.215, 21.506], [7.988, 5.096, 13.472], [5.349, 6.744, 22.902], [5.255, 9.553, 17.681], [5.343, 5.668, 19.236], [5.346, 1.49, 22.893], [8.623, 9.662, 17.85], [3.569, 4.296, 19.641], [0.09, 0.197, 23.262], [5.392, 0.481, 19.152], [5.992, 1.456, 17.326], [1.904, 5.614, 19.109], [8.943, 4.441, 17.626], [3.565, 6.861, 19.461], [0.381, 1.542, 18.997], [7.094, 5.448, 23.28], [8.846, 6.745, 22.902], [3.594, 2.637, 23.322], [3.598, 4.081, 21.797], [1.845, 0.242, 21.31], [0.18, 7.15, 16.097], [3.598, 5.447, 23.272], [5.408, 6.958, 17.657], [1.884, 9.114, 17.942], [3.915, 2.862, 16.055], [7.607, 0.689, 14.639], [5.307, 3.747, 15.247], [3.284, 9.4, 12.826], [7.029, 8.611, 16.026], [0.783, 0.666, 15.233], [5.031, 10.135, 14.553], [3.587, 3.181, 17.841], [4.508, 5.262, 14.551], [3.682, 9.625, 19.673], [0.188, 10.008, 16.362], [1.898, 3.972, 17.727], [2.546, 0.313, 14.981], [8.08, 6.621, 15.343], [1.827, 7.042, 15.425], [5.963, 5.165, 11.672], [10.373, 5.992, 12.676], [7.031, 9.514, 12.853], [8.718, 2.72, 14.496]]}, "run_times": ["melt and quench of 2 cells with the learned potential PET-MAD, 64 runs (164 atoms): 2,207 to 5,026 s each on 4 vCPUs (AMD EPYC, Intel Xeon).", "r²SCAN relaxation, 128 runs (164 atoms): 118 to 1,129 s each on 16 vCPUs (AMD EPYC, Intel Xeon).", "HSE06 single point, 4 runs (164 atoms): 443 to 894 s each on 16 vCPUs (AMD EPYC, Intel Xeon)."]}